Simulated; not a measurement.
{"formula": "TiMo2B2", "space_group": "P4/mbm", "property": "plasma frequency and Fermi velocity", "method": {"name": "r²SCAN", "program": "The DFT code and BoltzTraP2 26.3.1", "known_error": "In our tests on 28 metals, its plasma frequencies missed the measured ones by 13% in the median and were mostly too high, most of all in the magnets Fe and FeSn, at 1.7 and 2.6 times the measured."}, "notes": ["BoltzTraP2 interpolated the bands from 441 irreducible k-points. The sums over the Fermi surface are at 300 K, without spin–orbit coupling. The plasma frequency is Drude's, unscreened. All electrons are taken to have one mean free path λ, which isn't calculated. Correlations that make electrons heavier are left out."], "structure": {"cell": {"a": 5.97, "c": 3.154}, "sites": [["Ti", "2a", 0, 0, 0], ["Mo", "4h", 0.1763, 0.6763, 0.5], ["B", "4g", 0.39, 0.89, 0]], "relaxed_in": "r²SCAN", "starting_structure": "a calculated one, made by putting other elements into a structure from the Materials Project or the Crystallography Open Database and relaxing it with the learned potential PET-OMat"}, "values": {"plasma_frequency_eV": 2.98, "rms_fermi_velocity_1e5_m_per_s": 4.26, "resistivity_times_mean_free_path_1e-16_ohm_m2": 24.6, "lowest_plasma_frequency_eV": 2.84, "highest_plasma_frequency_eV": 3.25, "resistivity_times_mean_free_path_along_best_axis_1e-16_ohm_m2": 22.1, "resistivity_times_mean_free_path_along_worst_axis_1e-16_ohm_m2": 26.0}, "ground_state": {"method": "r²SCAN", "program": "dft", "energy_above_hull_meV_per_atom": 5, "magnetic_order": "none"}, "notes_on_the_results": {"notes": ["The plasma frequency is 2.84 eV in the ab plane and 3.25 along c, with a root mean square of 2.98. On their own k-mesh, these sums have 0.21 states per eV and atom at the Fermi level.", "The resistivity times λ is 26.0 × 10⁻¹⁶ Ω m² in the ab plane and 22.1 along c, with a harmonic mean of 24.6."]}, "run_times": {"this_property": ["r²SCAN single point with band energies (10 atoms, 400 k-points, bands at 80 k-points): 11 s on 4 vCPUs (AMD EPYC).", "r²SCAN single point with band energies, 4 runs (10 atoms, 400 k-points): from 7 s (bands at 320 k-points) to 9 s (bands at 190 k-points) on 16 vCPUs (AMD EPYC), summing to 32 s.", "BoltzTraP2, band interpolation and Boltzmann transport, 3 runs (10 atoms): from 5 s (5 bands, 80 irreducible k-points) to 5 s (6 bands, 441 irreducible k-points) on 4 vCPUs (AMD EPYC), summing to 15 s.", "Together these used 10 vCPU-minutes."]}}